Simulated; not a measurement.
{"formula": "Sc3Pd12Bi", "space_group": "P4/mmm", "property": "Bader charges", "method": {"name": "r²SCAN, with Bader's analysis of the density", "program": "our DFT code", "known_error": "In our tests on over 100 crystals, our DFT code's and VASP's mean charges of an element differed by 0.01 e in the median, and by about 0.3 e at most, in perchlorates, where our DFT code's match a calculation with all the electrons."}, "notes": ["Sites are numbered by element in the order of the structure's list, and are given only where an element's atoms differ by 0.05 e or more.", "A Bader charge is not an oxidation state: in a salt it's usually smaller, and in an alloy it also counts how the atoms share the space.", "Our own script averages the atoms' charges, and gives any maximum of the density on a bond between two like atoms of a non-metal or metalloid to those atoms.", "Electrons between the atoms, as in an electride, count as an atom's unless the density has a maximum there.", "The values leave out spin–orbit coupling."], "values": {"mean_charges_e": {"Sc": 1.67, "Pd": -0.48, "Bi": 0.71}, "charges_of_unlike_sites_e": {"Pd1": -0.55, "Pd2": -0.27, "Pd3": -0.53, "Pd4": -0.57, "Pd5": -0.39}, "mean_basin_volumes_Å3": {"Sc": 9.9, "Pd": 17.4, "Bi": 18.3}}, "structure": {"cell": {"a": 4.006, "c": 16.006}, "sites": [["Sc", "1a", 0, 0, 0], ["Sc", "2g", 0, 0, 0.2431], ["Pd", "1c", 0.5, 0.5, 0], ["Pd", "1d", 0.5, 0.5, 0.5], ["Pd", "2h", 0.5, 0.5, 0.2479], ["Pd", "4i", 0, 0.5, 0.1232], ["Pd", "4i", 0, 0.5, 0.3691], ["Bi", "1b", 0, 0, 0.5]], "relaxed_in": "r²SCAN", "starting_structure": "a calculated one from the Alexandria database"}, "ground_state": {"method": "r²SCAN", "program": "our DFT code", "energy_above_hull_meV_per_atom": 1, "magnetic_order": "none"}, "run_times": {"this_property": ["Our DFT code, r²SCAN single point with Bader charges (16 atoms, 864 k-points): 29 s on 16 vCPUs (AMD EPYC)."]}}